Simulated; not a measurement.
{"formula": "RbMnAlTe3", "space_group": "Cmcm", "property": "refractive index and optical absorption", "method": {"name": "r²SCAN+rVV10 by independent particles, moved to HSE06's gap, without excitons, local fields, phonons or spin–orbit coupling", "program": "dft", "known_error": "We have no test on magnets, and in our tests on 54 other crystals with direct gaps over 1.2 eV, it missed the refractive index measured below the gap by 3% on average."}, "notes": ["In a magnet one shift for all transitions is crude, and those within an ion's own shell, which colour many such crystals, are missing. If p, d or f levels of Te form a band edge, spin–orbit coupling mixes them, which can brighten a weak or forbidden transition, though not one that parity forbids, and can shrink the spread between polarisations.", "The onsets share the error of HSE06's gap. In our tests on eight chalcogenides of divalent manganese, HSE06 missed the measured gap by 0.3 eV on average, and was about 1 eV too narrow in the one oxide.", "Coordinates of k are in the reciprocal axes of the conventional cell.", "The remaining notes are on the crystal's structure and ground state.", "Without a U, the gap in r²SCAN+rVV10 of a compound with moments on an open d shell can be several times too narrow.", "r²SCAN+rVV10 can choose the wrong magnetic order, or give one to a crystal that really has none."], "caution": "Some of these results are doubtful; see the notes after them.", "values": {"refractive_index_at_long_wavelengths": 2.52, "electronic_permittivity": 6.33, "refractive_index_at_589_nm": 2.74, "refractive_index_at_589_nm_by_polarisation": {"along a": 2.77, "along b": 2.58, "along c": 2.88}, "birefringence_at_long_wavelengths": 0.196, "birefringence_at_589_nm": 0.293, "abbe_number": null, "onset_of_direct_absorption_at_1_per_μm_eV": 2.59, "onset_above_band_gap_eV": 1.27, "onset_of_direct_absorption_at_10_per_μm_eV": 2.99, "direct_absorption_at_589_nm_per_μm": 0.081, "efficiency_of_an_ideal_solar_cell_0.5_μm_thick_by_direct_absorption_percent": 6.6}, "structure": {"cell": {"a": 4.206, "b": 16.193, "c": 11.448}, "sites": [["Rb", "4c", 0, 0.2506, 0.25], ["Mn", "4a", 0, 0, 0], ["Al", "4c", 0, 0.5378, 0.25], ["Te", "4c", 0, 0.9356, 0.25], ["Te", "8f", 0, 0.3807, 0.5565]], "relaxed_in": "r²SCAN+rVV10", "starting_structure": "a calculated one from the Open Quantum Materials Database"}, "ground_state": {"method": "r²SCAN+rVV10", "program": "dft", "energy_above_hull_meV_per_atom": 43, "magnetic_order": "antiferromagnetic"}, "notes_on_the_results": {"notes": ["Every transition is moved up by 0.44 eV, which makes the least direct gap 1.32 eV, as in HSE06. That is also its band gap.", "The transition across r²SCAN+rVV10's least direct gap, at the zone-boundary point k = (0, 1, 0), is forbidden or nearly so: its Kane energy 2|p|²/m is under 0.01 eV. The first transition at that point whose mean Kane energy is 1 eV or more lies 2.58 eV higher.", "Direct absorption that is under 1 per μm, but can still matter in a thick piece, begins at the least direct gap of 1.32 eV.", "Some polarisation reaches 1 per μm at 2.56 eV, and at 2.65 eV all of them do, a spread of 0.08 eV. By axis, it is first reached at 2.65 eV along a, 2.56 eV along b and 2.58 eV along c.", "Up to 8 eV, the mean ε₂, smoothed by 0.1 eV, has a peak of 11 at 5.9 eV.", "Light of 589 nm lies above the direct gap, so the index there is the real part of a complex one, which we haven't tested and which can change fast with the wavelength. The mean index rises by 0.2520 from 656 to 486 nm, for an Abbe number of 6.9, which doesn't count, since the crystal absorbs at or near those wavelengths.", "Sunlight (AM1.5G) offers 35.5 mA/cm² above the band gap of 1.32 eV, of which a film 500 nm thick on a mirror, with no reflection at its front, absorbs 7.3. With only the radiative loss of a perfect absorber with that gap, a film's efficiency would be 6.6%."]}, "run_times": {"this_property": ["HSE06 single point with band energies (12 atoms, 24 k-points, bands at 2 k-points, spin-polarised): 51 s on 16 vCPUs (Intel Xeon).", "PBEsol+U single point (12 atoms, 10 k-points, spin-polarised): 12 s on 4 vCPUs (Intel Xeon).", "HSE06 single point (12 atoms, 24 k-points, spin-polarised): 47 s on 16 vCPUs (Intel Xeon).", "r²SCAN+rVV10 single point with independent-particle optics (12 atoms, 120 k-points, 60-point k-mesh for the optics, 153 bands, k·p interpolation between the k-points, spin-polarised): 2.1 min on 16 vCPUs (Intel Xeon).", "r²SCAN+rVV10 single point with independent-particle optics (12 atoms, 120 k-points, 1 k-point for the optics, 30 empty bands, spin-polarised): 64 s on 16 vCPUs (Intel Xeon).", "Together these used 78 vCPU-minutes."]}}